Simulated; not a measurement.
{"title": "Co-reactant's ligand exchange, on θ-TaN(0001), with a full layer of NH in the places of the next N: first Ta(NMe₂)₅ binds at N–H and loses NMe₂ as HNMe₂; and in this step N₂H₄ replaces the grafted group's NMe₂ with NHNH₂, releasing HNMe₂", "sort": "co-reactant's ligand exchange", "process": "Steps of this sort occur in a co-reactant's half-cycle of atomic layer deposition. These molecules and this surface are one of many combinations that were calculated for comparison, and need not be a working process.", "equation": "N–Ta(NMe₂)₄* + N₂H₄ → N–Ta(NMe₂)₃(NHNH₂)* + HNMe₂", "notation": "A star marks what is bound to the surface. The atoms before a grafted atom count the surface's hydrogens that its ligands have taken, and it may be bonded to more. NMe₂ is dimethylamido.", "surface": "θ-TaN(0001), with a full layer of NH in the places of the next N, carrying the product of N–H* + Ta(NMe₂)₅ → N–Ta(NMe₂)₄* + HNMe₂. Its Ta atom is bonded to one N of the face's own", "molecules": ["Ta(NMe₂)₅, pentakis(dimethylamido)tantalum (PDMAT)", "N₂H₄, hydrazine", "HNMe₂, dimethylamine"], "series": [{"series": "on several surfaces: first Ta(NMe₂)₅ binds at X–H and loses NMe₂ as HNMe₂; and in this step N₂H₄ replaces the grafted group's NMe₂ with NHNH₂, releasing HNMe₂", "what_changes": "the surface", "here": "θ-TaN(0001), with a full layer of NH in the places of the next N"}, {"series": "on θ-TaN(0001), with a full layer of NH in the places of the next N: first TaL₅ binds at N–H and loses L as HL; and in this step N₂H₄ replaces the grafted group's L with NHNH₂, releasing HL", "what_changes": "the ligand L", "here": "NMe₂"}, {"series": "on θ-TaN(0001), with a full layer of NH in the places of the next N: first Ta(NMe₂)₅ binds at N–H and loses NMe₂ as HNMe₂; and in this step HY replaces the grafted group's NMe₂ with Y, releasing HNMe₂", "what_changes": "the molecule HY", "here": "N₂H₄"}], "method": {"slab": "The slab was cut from the bulk crystal, with 7 atomic layers, and Ta outermost on both sides. The lowest 3 are held at the bulk's places. The cell has r²SCAN+rVV10's own lattice constants. θ-TaN has the structure of WC, and isn't the usual hexagonal phase, ε. Barrier films are mostly cubic or amorphous. The full, ordered layer is an idealised ending. For this record DFT relaxed all but the 36 held atoms of the slab's 144 (Ta₄₉C₈H₃₅N₅₂), in a periodic cell of 10.15 by 10.15 Å at 120° (0.89 nm²) that is 30 Å high.", "dft": "Plane-wave PAW DFT in our DFT code, with a cutoff of 510 eV (around which the plane waves fade out), a 3×3 mesh of k-points shifted from Γ by 0.5 and 0.5 of a step, Gaussian smearing of 0.2 eV and a dipole correction. Each gas is one molecule in a box, at the same cutoff. Structures were converged on r²SCAN+rVV10's own forces, to 0.03 eV/Å unless a doubt says otherwise, by our optimiser, in which a learned potential only chooses the next point. Each energy is then a single point with a search for lower electronic states, magnetic ones included. The values in rev-vdW-DF2 and RPBE are such single points on r²SCAN+rVV10's structures, and not those methods' own minima or saddles. RPBE has no dispersion term, so can put a state that dispersion binds, as it does a large adsorbed molecule, far too high.", "search": "Paths were searched with the potential PET-MAD (PET-MAD-S 1.6, learned from r²SCAN without spin), with D3(BJ) added. From 12 choices of reacting atoms it relaxed 214 poses with the bonds half made, tried to climb from 32 of them to saddles, and drove the bonds from 20 other starts, and found 38 paths, repeats included. The choices were of these sorts: at the grafted Ta, with the molecule's hydrogen going straight to the NMe₂; at the grafted Ta, with the molecule's proton passed on by an NH bonded to three Ta. A second learned potential made 164 further searches for saddles and relaxed 200 poses of the adsorbed gas. 6 of the lowest paths were then tried in DFT. A path, or another reaction altogether, may exist.", "warnings": "The optimiser's points go through the program's interface for dynamics, which can warn of a trajectory's energy whenever the search jumps to an unrelated structure. A real change of electronic state at a given structure shows against its single point, and is then listed as a doubt."}, "known_errors": ["This sort of step missed our check against measurements. Against 4 measured apparent activation energies, of silanes with silica's OH and of water with Al–CH₃, with zero-point terms added, r²SCAN+rVV10 was off by 0.27 eV on average (31% of their mean size), and too low in 2. On the same structures the error was 0.26 eV (30%) in HSE06-D3(BJ), 0.28 eV (33%) in rev-vdW-DF2, 0.48 eV (56%) in RPBE. Of 5 differences over 0.3 eV between those cases, r²SCAN+rVV10 had the right sign in 3, and was off by 0.45 eV (55%) on average. One reference was measured in supercritical CO₂, and one is our slope through two measured rates. No barrier of a metal precursor, or on a nitride, was checked. As a rough test of energies, one molecule's ligand exchanges in r²SCAN+rVV10 released this share of a whole cycle's measured heat, which includes the film's condensation: 72% for Al₂O₃.", "In 97 random steps of this kind, searched with one potential, a second search with twice the tries found a path more than 0.1 eV lower, or one with no barrier, in 16, where barriers averaged 0.9 eV. Three slower ones hadn't ended, and neither search can find a mechanism that wasn't among its routes.", "On our structures, mostly of non-metals, VASP's single points repeated 133 of r²SCAN+rVV10's barriers to 0.008 eV on average (1% of their mean size), and 159 reaction energies to 0.012 eV (1%). A finer k-mesh moved such values by under 0.01 eV on average (under 1%), and by 0.17 eV at most.", "Energies are electronic ones, extrapolated to no smearing, with no zero-point, thermal or entropy terms and no spin–orbit coupling. They hold for this slab and coverage, and the slab's size wasn't varied for this case."], "doubts": ["Some of these results are doubtful; see the notes after them."], "reacting_bonds": {"where_the_product's_search_began": "at the grafted Ta, with the molecule's proton passed on by an NH bonded to three Ta", "bonds_to_form": ["Ta108–N145", "H147–N104", "H105–N137"], "bonds_to_break": ["N145–H147", "N104–H105"], "bonds_free_to_break_or_stay": ["Ta108–N137"]}, "outcome": "No path for this step was found, so the barrier is unknown. One search ended thus: “The search hadn't ended after 143 DFT calculations.” The surface after the step is the product that the potential put first, relaxed by DFT. The lowest product found is another.", "values": [{"quantity": "barrier", "definition": "No path was found.", "eV": null}, {"quantity": "adsorption energy", "definition": "The energy of the adsorbed complex less that of the reactants apart. It's negative where the gas binds, before it reacts. Only places near the reacting sites were searched.", "eV": {"r²SCAN+rVV10": -0.39, "rev-vdW-DF2": -0.33, "RPBE": 0.17}, "agreement": "The slab's 2 methods with dispersion agree on the sign, and span 0.06 eV, or 15% of r²SCAN+rVV10's value. RPBE, without dispersion, has the opposite sign to r²SCAN+rVV10."}, {"quantity": "reaction energy", "definition": "The energy of the products apart less that of the reactants apart. It's negative where the step releases energy.", "eV": {"r²SCAN+rVV10": -0.34, "rev-vdW-DF2": -0.37, "RPBE": -0.78}, "agreement": "The slab's 2 methods with dispersion agree on the sign, and span 0.03 eV, or 9% of r²SCAN+rVV10's value. RPBE, without dispersion, has the same sign as r²SCAN+rVV10."}, {"quantity": "reaction energy to the lowest product found", "definition": "The same equation's energy, to the lowest product of a separate search over sites and conformers, which a learned potential proposed and DFT relaxed. No path to that product was calculated. This case's series take this value. Its route or site, before it relaxed: at the grafted Ta, with the molecule's proton passed on by an NH bonded to three Ta. In it N106 is bonded to H147, Ta84, Ta73 and Ta76; Ta108 is bonded to N85, N145, N137, N119 and N110; N145 is bonded to H148, N146 and Ta108; H147 is bonded to N106.", "eV": {"r²SCAN+rVV10": -0.44, "rev-vdW-DF2": -0.43, "RPBE": -0.85}, "agreement": "The slab's 2 methods with dispersion agree on the sign, and span 0.01 eV, or 2% of r²SCAN+rVV10's value. RPBE, without dispersion, has the same sign as r²SCAN+rVV10."}], "notes": ["In rev-vdW-DF2 the atoms' moments differ much from r²SCAN+rVV10's in the surface before the step, the adsorbed complex and the surface after the step.", "In RPBE the atoms' moments differ much from r²SCAN+rVV10's in the surface before the step, the adsorbed complex and the surface after the step."], "states": {"about": "All of these are r²SCAN+rVV10's, unless a key names another method. An atom's number is its place in the cell, and a bonded neighbour is any atom within about 1.3 times the sum of the covalent radii, which at a saddle can be a mere contact. Energies count from the surface before the step, with any arriving gas far away. Stiff vibrations are the harmonic ones above 1300 cm⁻¹, of the atoms around the reacting bonds alone. Atoms' moments are Hirshfeld's. Where a molecule has no bound empty level, its LUMO is a state of its box. A d band's centre is taken from 10 eV below the Fermi level to 5 eV above. The dipole is the whole cell's, and is positive where its positive end is on top.", "in_order": [{"state": "the surface before the step", "is": "a minimum", "lengths_Å": {"H105–N137": 2.66, "N104–H105": 1.01, "Ta108–N137": 2.03}, "stiff_vibrations_per_cm": [3563], "bonded_neighbours_Å": {"N104": "H105 1.01, Ta83 2.09, Ta75 2.09, Ta74 2.10", "H105": "N104 1.01", "Ta108": "N85 1.97, N137 2.03, N128 2.03, N119 2.14, N110 2.14", "N137": "C138 1.44, C136 1.45, Ta108 2.03"}, "bader_charges_e": {"N104": -1.45, "H105": 0.37, "Ta108": 2.63, "N137": -1.21}, "moments_muB": {"cell": -0.51, "N104": -0.02, "H105": 0.0, "Ta108": 0.0, "N137": 0.0}, "work_function_eV": 3.3, "d_band_centres_from_the_fermi_level_eV": {"Ta108": 0.31}, "dipole_e_Å": 0.95}, {"state": "the arriving gas", "is": "a molecule of N₂H₄", "lengths_Å": {"N145–H147": 1.02}, "stiff_vibrations_per_cm": [1328, 1676, 3446, 3549], "bonded_neighbours_Å": {"N145": "H148 1.01, H147 1.02, N146 1.43", "H147": "N145 1.02"}, "bader_charges_e": {"N145": -0.69, "H147": 0.33}, "homo_lumo_gap_eV": {"r²SCAN+rVV10": 5.77}}, {"state": "the adsorbed complex", "is": "a minimum off the path, the lowest that was found with the gas whole, which may lie at another site", "energy_eV": -0.39, "lengths_Å": {"N145–H147": 1.01, "H150–H143": 2.11, "N145–H133": 2.5}, "stiff_vibrations_per_cm": [1327, 1666, 3446, 3537, 3564], "bonded_neighbours_Å": {"H133": "C129 1.10", "H143": "C138 1.10", "N145": "H147 1.01, H148 1.02, N146 1.43", "H147": "N145 1.01", "H150": "N146 1.01"}, "bader_charges_e": {"H133": 0.01, "H143": -0.01, "N145": -0.71, "H147": 0.36, "H150": 0.35, "sum over the atoms from the gas": 0.0}, "moments_muB": {"cell": -0.51, "H133": 0.0, "H143": 0.0, "N145": 0.0, "H147": 0.0, "H150": 0.0}, "work_function_eV": 3.11, "dipole_e_Å": 1.05}, {"state": "the surface after the step", "is": "a minimum", "lengths_Å": {"Ta108–N145": 2.0, "H147–N104": 1.01, "N145–H147": 2.37}, "stiff_vibrations_per_cm": [1343, 3418, 3554], "bonded_neighbours_Å": {"N104": "H147 1.01, Ta75 2.07, Ta83 2.09, Ta74 2.09", "Ta108": "N85 1.95, N145 2.00, N128 2.02, N119 2.13, N110 2.13", "N145": "H148 1.02, N146 1.42, Ta108 2.00", "H147": "N104 1.01"}, "bader_charges_e": {"N104": -1.45, "Ta108": 2.65, "N145": -0.87, "H147": 0.37}, "moments_muB": {"cell": -0.33, "N104": 0.0, "Ta108": 0.0, "N145": 0.0, "H147": 0.0}, "work_function_eV": 3.41, "dipole_e_Å": 0.9}, {"state": "the leaving gas", "is": "a molecule of C₂H₇N", "lengths_Å": {"H105–N137": 1.01}, "stiff_vibrations_per_cm": [1477, 3514], "bonded_neighbours_Å": {"H105": "N137 1.01", "N137": "H105 1.01, C136 1.45, C138 1.45"}, "bader_charges_e": {"H105": 0.34, "N137": -1.03}, "homo_lumo_gap_eV": {"r²SCAN+rVV10": 5.15}}]}, "structures": {"about": "Positions in Å of the reacting groups and the atoms that hold them, with the vacuum along +z. The slab is periodic in its plane, so two bonded atoms may be printed a cell apart. The minima and saddles are r²SCAN+rVV10's.", "the surface before the step": "Ta74 -2.53 7.33 14.69; Ta75 -5.06 8.81 14.64; Ta83 -5.06 5.84 14.63; N85 -1.69 5.86 16.07; N104 -4.27 7.32 15.87; H105 -4.40 7.26 16.87; Ta108 -1.71 5.89 18.03; N110 0.01 7.04 18.58; N119 -3.44 4.77 18.59; N128 -0.68 4.42 18.97; C136 -2.87 7.23 20.39; N137 -2.75 7.38 18.95; C138 -3.34 8.63 18.56; H139 -2.73 6.19 20.70; H140 -2.14 7.86 20.92; H141 -3.87 7.53 20.72; H142 -4.41 8.65 18.81; H143 -2.89 9.49 19.10; H144 -3.23 8.80 17.50", "the surface after the step": "Ta74 -2.53 7.31 14.65; Ta75 -5.07 8.77 14.63; Ta83 -5.06 5.86 14.64; N85 -1.68 5.86 16.02; N104 -4.24 7.34 15.86; Ta108 -1.69 5.86 17.97; N110 -1.76 7.90 18.59; N119 -1.76 3.82 18.59; N128 0.06 5.86 18.97; N145 -3.61 5.87 18.53; N146 -3.89 5.87 19.92; H147 -4.21 7.45 16.87; H148 -4.43 5.85 17.92; H149 -4.42 5.04 20.18; H150 -4.43 6.69 20.17"}, "notes_on_the_results": {"doubts": ["The program warned of the electronic state or energy of the lowest product (unconfirmed state).", "The program warned of the electronic state or energy of the surface before the step (unconfirmed state).", "The program warned of the electronic state or energy of the adsorbed complex (unconfirmed state).", "The program warned of the electronic state or energy of the surface after the step (changed spin, unconfirmed state)."]}, "run_times": ["search for the lowest product with the learned potential PET-MAD and D3(BJ), 2 runs (150 to 154 atoms): 600 to 1,194 s each on 16 vCPUs (AMD EPYC, Intel Xeon).", "first guesses at the step's saddles with the learned potential PET-MAD and D3(BJ), 2 runs (150 to 154 atoms): 560 to 645 s each on 16 vCPUs (Intel Xeon).", "relaxations with a learned potential, and not DFT, 3 runs (140 to 150 atoms): 36 to 62 s each on one shared H100.", "checks of the proposed structures with the learned potential PET-MAD and D3(BJ), 3 runs (150 to 154 atoms): 70 to 780 s each on 8 vCPUs (AMD EPYC, Intel Xeon).", "r²SCAN+rVV10 relaxation in our DFT code, with the learned potential PET-MAD choosing the steps (108 atoms): 159 s on 16 vCPUs (AMD EPYC).", "r²SCAN+rVV10 single point in our DFT code, with a search for lower electronic states (108 atoms): 7,406 s on 16 vCPUs (AMD EPYC).", "r²SCAN+rVV10 relaxation of a molecule in our DFT code, with the learned potential PET-MAD choosing the steps (46 atoms): 51 s on 16 vCPUs (AMD EPYC).", "r²SCAN+rVV10 single point of a molecule in our DFT code, with a search for lower electronic states (46 atoms): 48 s on 16 vCPUs (AMD EPYC).", "r²SCAN+rVV10 relaxation in our DFT code, with the learned potential PET-MAD choosing the steps, 12 runs (140 to 150 atoms): 2,467 to 11,972 s each on 32 vCPUs (AMD EPYC, Intel Xeon).", "r²SCAN+rVV10 single point in our DFT code, with a search for lower electronic states, 12 runs (140 to 150 atoms): 3,558 to 13,201 s each on 32 vCPUs (AMD EPYC, Intel Xeon).", "search for the step's paths with the learned potential PET-MAD and D3(BJ) (150 atoms): 8,313 s on 16 vCPUs (AMD EPYC).", "searches for saddles and their ends with a learned potential, and not DFT, 3 runs (150 atoms): 51 to 338 s each on one shared H100.", "turning groups about their bonds, with no energies: 3 s on 4 vCPUs (AMD EPYC).", "r²SCAN+rVV10 relaxation of a molecule in our DFT code, with the learned potential PET-MAD choosing the steps, 3 runs (6 to 10 atoms): 12 to 28 s each on 8 vCPUs (AMD EPYC).", "r²SCAN+rVV10 single point of a molecule in our DFT code, with a search for lower electronic states, 3 runs (6 to 10 atoms): 12 to 28 s each on 8 vCPUs (AMD EPYC, Intel Xeon).", "r²SCAN+rVV10 search for saddles and their ends in our DFT code, with the learned potential PET-MAD choosing the steps (150 atoms): 54,130 s on 32 vCPUs (AMD EPYC).", "rev-vdW-DF2 single point in our DFT code, with a search for lower electronic states, 4 runs (140 to 150 atoms): 483 to 739 s each on 32 vCPUs (AMD EPYC 9755, Intel Xeon, Intel Xeon 6975P-C).", "RPBE single point in our DFT code, with a search for lower electronic states, 4 runs (140 to 150 atoms): 520 to 877 s each on 32 vCPUs (AMD EPYC, Intel Xeon, Intel Xeon 6975P-C).", "rev-vdW-DF2 single point of a molecule in our DFT code, with a search for lower electronic states, 2 runs (6 to 10 atoms): 9 to 30 s each on 8 vCPUs (AMD EPYC, Intel Xeon).", "RPBE single point of a molecule in our DFT code, with a search for lower electronic states, 2 runs (6 to 10 atoms): 5 to 20 s each on 8 vCPUs (AMD EPYC, Intel Xeon).", "r²SCAN+rVV10 force constants by finite differences in our DFT code, 3 runs (140 to 150 atoms): 7,694 to 10,232 s each on 32 vCPUs (AMD EPYC, Intel Xeon).", "r²SCAN+rVV10 force constants by finite differences in our DFT code, 2 runs (6 to 10 atoms): 62 to 98 s each on 8 vCPUs (AMD EPYC, Intel Xeon)."]}